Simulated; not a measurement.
{"fragment": "CH3", "formula": "CH3", "face": "Ir(211)", "about": "Part of a network of reactions for the thermal atomic layer deposition of Ir on itself. The slab was cut from the crystal at rev-vdW-DF2's lattice (a = 3.859 Å), and is 8.5 Å thick, with its lowest 50% of atoms held. It has (111) terraces three atoms wide, between (100) steps. In rev-vdW-DF2's tests of this slab with Cl, CO and an adatom, a finer k-mesh than the energies' moved an energy of adsorption by up to 0.008 eV (0.4%), a wider cell (where the site was the same) by 0.009 eV (0.5%), and more held layers by 0.02 eV (1.2%), where the percentages are of those energies' mean size.", "method": "Plane-wave PAW DFT. rev-vdW-DF2 made the structures and vibrations, from starts that learned potentials proposed, and r²SCAN+rVV10, optB88-vdW and RPBE are single points on those structures. optB88-vdW is close kin to rev-vdW-DF2, so their agreement shows little, and RPBE has no dispersion, so it binds large fragments too weakly. A star marks what is adsorbed. Each fragment is alone in its cell on a clean face, where a film that grows is crowded and rough. Energies are electronic, with no zero-point energy unless they say so. The slab is Ir72, with its lowest 36 atoms held, in a cell of 1.09 nm² by 25 Å, with a dipole correction. Its k-mesh is 2×2 shifted for structures and 3×3 shifted for energies, which are extrapolated from a Gaussian smearing of 0.2 eV. Each energy had a search for lower electronic states. rev-vdW-DF2's also tested for a magnet, and the other methods have spin only where it found one. Free molecules and solids were relaxed in rev-vdW-DF2 too, in cells and meshes of their own, and each method has one cutoff for them and the slab. Atoms count as bonded within 1.22 times the sum of their covalent radii plus 0.1 Å, and hollows of different stacking aren't told apart. Wavenumbers are with the slab held still, so by the reduced mass the stretch of a bond to one of its atoms is too low, by up to about half where that atom is much the lighter.", "search": "The learned potential PET-MAD relaxed 32 starts, which were made by docking it at random sites. It then tried 16 changes to the lowest. Another learned potential relaxed 96 more starts. DFT relaxed 3 of the proposed structures.", "known_errors": ["Against 9 binding energies of H, O and small molecules on Ru, Rh and Ir, derived from measurements, the mean absolute error was 0.33 eV (29% of the mean size) in rev-vdW-DF2, 0.49 (43%) in r²SCAN+rVV10, 0.33 (29%) in optB88-vdW and 0.29 (25%) in RPBE. In rev-vdW-DF2, all of them were too strong. RPBE's error is mostly that of NH₃ and two alkanes, which it binds too weakly or not at all. In rev-vdW-DF2, 7 differences between them of over 0.2 eV (0.61 on average) were 25% off, and 100% had the right sign. So rev-vdW-DF2 missed our pass mark (0.2 eV and 25%, with differences under 50% off and 85% right in sign). Trends between faces are barely tested. No measured case had a halogen, a precursor or a large ligand, or was on Mo or a compound.", "A random 75 early fragments were searched again, about three times as hard and from another seed. In rev-vdW-DF2 that found a state over 0.1 eV lower (3% of a mean formation energy) in 6 of them, by at most 0.8 eV. The larger ones among them had had about 50 to 65 starts on PET-MAD, where later ones have 112."], "adsorption_energy_eV": {"reaction": "CH3(g) → CH3*", "unpaired_electrons_in_the_gas": 1, "rev-vdW-DF2": -2.71, "r²SCAN+rVV10": -2.73, "optB88-vdW": -2.6, "RPBE": -2.18, "range": "0.55 eV, 22% of their mean size (0.13 eV without RPBE)", "signs": "agree"}, "formation_energy_eV": {"reaction": "CH4(g) → CH3* + 0.5 H2(g)", "rev-vdW-DF2": -0.25, "r²SCAN+rVV10": -0.39, "optB88-vdW": -0.19, "RPBE": 0.19, "range": "0.58 eV, 227% of their mean size (0.20 eV without RPBE)", "signs": "differ, but only by RPBE's"}, "desorption": {"about": "Whole, by detailed balance with an ideal gas, assuming that every collision sticks with no barrier, on 15 sites a nm². It may react sooner. The adsorbate's atoms vibrate harmonically on a rigid slab, with imaginary modes and those under 50 cm⁻¹ raised to that, which understates the entropy of what is loosely bound.", "°C": [200, 300, 400], "rev-vdW-DF2_zero_point_change_on_adsorbing_eV": 0.11, "free_energy_of_adsorption_at_10_Pa_eV": {"rev-vdW-DF2": [-1.49, -1.25, -1.01], "r²SCAN+rVV10": [-1.51, -1.27, -1.03], "optB88-vdW": [-1.38, -1.14, -0.9], "RPBE": [-0.96, -0.71, -0.47]}, "log10_rate_constant_per_s": {"rev-vdW-DF2": [-11.6, -6.7, -3.3], "r²SCAN+rVV10": [-11.8, -6.9, -3.5], "optB88-vdW": [-10.4, -5.7, -2.5], "RPBE": [-5.9, -2.0, 0.7], "range": [5.9, 4.9, 4.2], "range_without_RPBE": [1.4, 1.2, 1.0]}}, "in_rev-vdW-DF2": {"bonded": "C to 2 Ir; H to 1 Ir", "bonds_to_the_slab_Å": {"C1–Ir(s)": [2.1, 2.35], "H3–Ir(s)": [1.87]}, "own_bonds_Å": {"C1–H2": 1.1, "C1–H3": 1.19, "C1–H4": 1.1}, "bader_charge_e": -0.15, "bader_charges_e": {"C1": -0.26, "H2": 0.06, "H3": -0.01, "H4": 0.06}, "work_function_eV": {"clean": 5.53, "with_it": 5.17}, "d_band_centre_of_the_bonded_atoms_when_clean_eV": -1.9, "largest_move_of_a_slab_atom_Å": 0.06, "wavenumbers_cm-1": "98 219 278 477 664 732 1188 1295 1462 2082 2947 3028", "poses_and_their_eV_above_it_on_the_structures_mesh": [["C to 2 Ir; H to 1 Ir", 0.0], ["C to 1 Ir", 0.14]], "structure_Å": "C1 0.00 0.00 1.77; H2 -0.71 -0.42 2.49; H3 0.87 -0.81 1.85; H4 0.50 0.91 2.14; Ir(s) 1.01 -1.23 0.03; Ir(s) -1.11 0.46 0.05"}, "run_times": ["a search for a fragment's poses with the learned potential PET-MAD (76 atoms): 138 s on 16 vCPUs (Intel Xeon).", "relaxations with a learned potential, and not DFT (76 atoms): 8 s on one shared H100.", "rev-vdW-DF2 relaxation of a slab, 4 runs (72 to 76 atoms): 37 to 159 s each on 16 vCPUs (AMD EPYC).", "rev-vdW-DF2 single point on a slab, with a search for lower electronic states, 3 runs (72 to 76 atoms): 23 to 314 s each on 16 vCPUs (AMD EPYC).", "r²SCAN+rVV10 single point on a slab, with a search for lower electronic states, 2 runs (72 to 76 atoms): 120 to 176 s each on 16 vCPUs (AMD EPYC).", "optB88-vdW single point on a slab, with a search for lower electronic states, 2 runs (72 to 76 atoms): 48 to 50 s each on 16 vCPUs (AMD EPYC).", "RPBE single point on a slab, with a search for lower electronic states, 2 runs (72 to 76 atoms): 37 to 48 s each on 16 vCPUs (AMD EPYC).", "rev-vdW-DF2 force constants of an adsorbate by finite differences in the DFT code (76 atoms): 357 s on 16 vCPUs (AMD EPYC)."]}